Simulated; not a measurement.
{"formula": "GeAs2Te4", "space_group": "R-3m", "property": "vacancy", "of": {"defect": "As vacancy", "charge": 0}, "method": {"name": "r²SCAN+rVV10 supercell, relaxed in a fixed cell", "program": "dft", "known_error": "In 25 pure metals the vacancy's energy was 0.3 eV from the measured one on average and up to 1.1 eV off, and five vacancies other than O's in compounds with a gap were 0.2 to 1.1 eV too low; no alloy or metallic compound was checked, and of magnetic compounds only two oxides, whose O vacancies were 0.3 and 0.9 eV too high."}, "notes": ["Only the neutral defect was calculated, though in a crystal with a gap a charged one may cost less.", "The values leave out spin–orbit coupling.", "The remaining notes are on the crystal's structure and ground state.", "The ground state's two gaps alone don't show whether spin–orbit coupling has inverted the bands.", "With spin–orbit coupling a gap in r²SCAN+rVV10 is usually too narrow, unless the bands are inverted, so it needn't be nearer the real one than the gap without."], "caution": "The crystal's structure or ground state is in some doubt; see the notes after the results.", "values": {"formation_energy_with_its_atom_put_in_its_element_eV": null, "element_as": null, "change_of_net_moment_muB": null}, "structure": {"cell": {"a": 4.094, "c": 39.769}, "sites": [["Ge", "3a", 0, 0, 0], ["As", "6c", 0, 0, 0.4237], ["Te", "6c", 0, 0, 0.1295], ["Te", "6c", 0, 0, 0.2896]], "relaxed_in": "r²SCAN+rVV10", "starting_structure": "a calculated one from the Materials Project"}, "ground_state": {"method": "r²SCAN+rVV10", "program": "dft", "energy_above_hull_meV_per_atom": 22, "magnetic_order": "none"}, "notes_on_the_results": {"notes": ["Its energy isn't settled. The electrons or holes that it frees crowd the bands of so small a supercell, which can make its energy far too high. In a supercell of 63 atoms that repeats every 12.3 Å, the calculation gave 0.10 eV for the vacancy, against grey As (space group R-3m). That is after 0.50 eV was taken off, by an estimate, for electrons or holes that crowd the bands. The vacancy is set against the supercell relaxed without it, which lies 0.18 eV under the undistorted crystal. A lone vacancy's energy in this crystal may be very different, so nothing here counts as a value. A learned potential (PET-OMat) gave DFT its first guess.", "The remaining notes are on the crystal's structure and ground state.", "In r²SCAN+rVV10, a gap as narrow as this crystal's is often half the real one, or less."]}, "run_times": {"this_property": ["The learned potential PET-OMat, relaxations of a supercell with a vacancy (62 atoms, 1 defect position): 30 s on 16 vCPUs (AMD EPYC).", "r²SCAN+rVV10 relaxation in a fixed cell, 2 runs (9 k-points): 99 s (63 atoms, 8 steps) and 1.9 min (62 atoms, 10 steps) on 16 vCPUs (AMD EPYC).", "r²SCAN+rVV10 single point, 5 runs: from 41 s (62 atoms, 9 k-points) to 1.9 min (63 atoms, 3×3×3 k-mesh) on 16 vCPUs (AMD EPYC), summing to 6.3 min.", "r²SCAN+rVV10 single point, 2 runs (7 atoms): 9 s (81 k-points) and 15 s (243 k-points) on 4 vCPUs (AMD EPYC).", "Together these used 2.8 vCPU-hours.", "Its runs, timed or not, include those on the perfect crystal, but not any shared ones behind its element's energy."]}}